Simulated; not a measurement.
{"formula": "SnNbI6", "space_group": "C2/m", "property": "magnetic ground state among collinear orders", "method": {"name": "r²SCAN+rVV10", "program": "dft", "known_error": "On insulators without a U in our tests, it told rightly whether a magnet has a net moment or is an antiferromagnet in 124 of 135, missed measured ordered moments by 0.4 μB on average, and gave an order to 9 of 22 that really have none. Its competing phases and elements may have used any of our builds. Put on one zero, their energies agreed within 0.13 meV per atom in nine of ten, but about one magnetic run in fifty ended in another state."}, "notes": ["The moments are spins alone, and a site's is that within a sphere whose radius is about 0.4 of its atom's shortest bond. That holds only a third to three quarters of a 4d or 5d ion's spin.", "The values with spin–orbit coupling rest on a further run, with no atom moved and the spins started along c. All the others leave it out.", "Without a U, the gap in r²SCAN+rVV10 of a compound with moments on an open d shell can be several times too narrow."], "caution": "Some of these results are doubtful; see the notes after them.", "values": {"magnetic_order": "antiferromagnetic", "kind_of_order_is_decided_in_this_method": true, "net_moment_μB_per_formula_unit": 0.0, "site_moments_μB": {"Nb": [0.84, -0.84]}, "with_spin_orbit": {"sizes_of_spin_moments_μB": {"Nb": 0.84}}, "without_it_on_the_same_k_points": {"sizes_of_spin_moments_μB": {"Nb": 0.83}}, "list_of_orders": [{"order": "spins opposed in none of the Nb–Nb pairs at 7.13 Å and all at 7.59 Å", "energy_meV_per_magnetic_atom": -5.6}, {"order": "spins opposed in 1/3 of the Nb–Nb pairs at 7.13 Å and all at 7.59 Å", "energy_meV_per_magnetic_atom": -4.3}, {"order": "the ground state's order (spins opposed in 2/3 of the Nb–Nb pairs at 7.13 Å and all at 7.59 Å)", "energy_meV_per_magnetic_atom": -3.7}, {"order": "parallel spins", "energy_meV_per_magnetic_atom": 0}]}, "structure": {"cell": {"a": 7.063, "b": 12.449, "c": 7.627, "beta": 83.97}, "sites": [["Sn", "2a", 0, 0, 0], ["Nb", "2c", 0, 0, 0.5], ["I", "4i", 0.3239, 0, 0.2448], ["I", "8j", 0.1625, 0.1572, 0.701]], "relaxed_in": "r²SCAN+rVV10", "starting_structure": "a calculated one from the Alexandria database"}, "ground_state": {"method": "r²SCAN+rVV10", "program": "dft", "energy_above_hull_meV_per_atom": 59}, "notes_on_the_results": {"notes": ["By their coarse meshes of k-points, the list's energies can be several meV off.", "The crystal's relaxation moved far from the starting structure.", "Spins are opposed in all of the Nb–Nb pairs at 7.06 Å and in half at 7.16 Å. The spins form alternating (111) layers, 5.0 Å apart. With its spins parallel, the net moment is 1.00 μB per formula unit, which counts the spin outside the spheres too.", "This is the lowest state found from 13 collinear starts. The list's distances and energies, per Nb, are from rougher runs with fewer k-points, on the structure to which parallel spins first relaxed. With the two compared states relaxed and with the full k-points, this state lies 6.2 meV per Nb below parallel spins. The order that is lowest in the list has no final run to set against this one, so the pattern of the opposed spins is in doubt. The list leaves out further states, from +1.6 up.", "Parallel spins gain 7.4 meV per Nb by a distortion that changes the crystal's symmetry, to which an opposed order led, and the comparison allows for that."]}}